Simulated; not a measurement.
{"series": "Core levels after adsorption of pyridine on bare Al₂O₃", "what_changes": "its form and face", "about": "These values are gathered from the members' own records, and the series may have further members that aren't given here. A pair of members is compared in the methods that have both. The methods disagree on it if two put it in opposite orders, each by more than any stated margin, and it's otherwise too close to tell if one is within that margin. Signs are counted likewise. A percentage is null where the mean size is within the margin. Agreement between methods doesn't show that they're right.", "quantities": [{"quantity": "N 1s binding energy from the clean face's vacuum level, in eV", "methods_and_checks": ["Plane-wave PAW DFT in VASP 6.6.1, as the difference of total energies with and without a core hole, corrected on a surface for the hole's periodic images. Each functional takes the same structure, which r²SCAN+rVV10 in our DFT code relaxed, mostly from a learned potential's proposal. Each element's binding energies are tied to one measured line, so the functionals' agreement on their size shows little, and it's their changes between members that test them. The runs have a frozen core, and on our test molecules r²SCAN's 2p shifts of Al, Si, P and S were on average 6 to 7% larger than all-electron PySCF's, by up to 0.6 eV, and some metals' were off by as large a share or more. A small shift whose initial- and final-state parts nearly cancel can be off by a larger one. A member with unlike atoms of an element gives the sort that its note names. Unless the quantity names an element, that atom can be of another element from one member to the next, as the one that binds comes first. Outside metals each face has its own zero, its vacuum level, so a change of binding energy between faces includes that of their potentials, and spectra wouldn't show it as it stands. Members can differ in their site and coverage, and their own records have the known errors."], "members": [{"member": "bare α-Al₂O₃(0001)", "note": "1s of N in pyridine, bonded to 2 C, and to Al of the surface; its own record has a doubt. Its energy was slow to settle, probably as electrons drifted into a level that the hole pulls down, so every functional's value may include some or all of that transfer. Its values, but for PBEsol's, are from a second start, which stops sooner, with less transfer of electrons, and where a transfer is real the first may be the better.", "HSE06": 406.04}, {"member": "bare α-Al₂O₃(1-102)", "note": "1s of N in pyridine, bonded to 2 C, and to Al of the surface", "r²SCAN": 405.58, "HSE06": 405.63, "PBEsol": 405.63}, {"member": "bare amorphous Al₂O₃", "note": "1s of N in pyridine, bonded to 2 C, and to Al of the surface; its own record has a doubt. Its energy was slow to settle, probably as electrons drifted into a level that the hole pulls down, so every functional's value may include some or all of that transfer. Its values, but for PBEsol's, are from a second start, which stops sooner, with less transfer of electrons, and where a transfer is real the first may be the better.", "r²SCAN": 406.75, "HSE06": 406.86, "PBEsol": 406.75}]}, {"quantity": "shift from free pyridine's N bonded to 2 C, in eV", "methods_and_checks": ["Plane-wave PAW DFT in VASP 6.6.1, as the difference of total energies with and without a core hole, corrected on a surface for the hole's periodic images. Each functional takes the same structure, which r²SCAN+rVV10 in our DFT code relaxed, mostly from a learned potential's proposal. Each element's binding energies are tied to one measured line, so the functionals' agreement on their size shows little, and it's their changes between members that test them. The runs have a frozen core, and on our test molecules r²SCAN's 2p shifts of Al, Si, P and S were on average 6 to 7% larger than all-electron PySCF's, by up to 0.6 eV, and some metals' were off by as large a share or more. A small shift whose initial- and final-state parts nearly cancel can be off by a larger one. A member with unlike atoms of an element gives the sort that its note names. Unless the quantity names an element, that atom can be of another element from one member to the next, as the one that binds comes first. Outside metals each face has its own zero, its vacuum level, so a change of binding energy between faces includes that of their potentials, and spectra wouldn't show it as it stands. Members can differ in their site and coverage, and their own records have the known errors."], "members": [{"member": "bare α-Al₂O₃(0001)", "note": "1s of N in pyridine, bonded to 2 C, and to Al of the surface; counted from free pyridine's N bonded to 2 C; its own record has a doubt. Its energy was slow to settle, probably as electrons drifted into a level that the hole pulls down, so every functional's value may include some or all of that transfer. Its values, but for PBEsol's, are from a second start, which stops sooner, with less transfer of electrons, and where a transfer is real the first may be the better.", "HSE06": 1.43}, {"member": "bare α-Al₂O₃(1-102)", "note": "1s of N in pyridine, bonded to 2 C, and to Al of the surface; counted from free pyridine's N bonded to 2 C", "r²SCAN": 1.0, "HSE06": 1.01, "PBEsol": 0.94}, {"member": "bare amorphous Al₂O₃", "note": "1s of N in pyridine, bonded to 2 C, and to Al of the surface; counted from free pyridine's N bonded to 2 C; its own record has a doubt. Its energy was slow to settle, probably as electrons drifted into a level that the hole pulls down, so every functional's value may include some or all of that transfer. Its values, but for PBEsol's, are from a second start, which stops sooner, with less transfer of electrons, and where a transfer is real the first may be the better.", "r²SCAN": 2.17, "HSE06": 2.24, "PBEsol": 2.06}]}, {"quantity": "C 1s binding energy from the clean face's vacuum level, in eV", "methods_and_checks": ["Plane-wave PAW DFT in VASP 6.6.1, as the difference of total energies with and without a core hole, corrected on a surface for the hole's periodic images. Each functional takes the same structure, which r²SCAN+rVV10 in our DFT code relaxed, mostly from a learned potential's proposal. Each element's binding energies are tied to one measured line, so the functionals' agreement on their size shows little, and it's their changes between members that test them. The runs have a frozen core, and on our test molecules r²SCAN's 2p shifts of Al, Si, P and S were on average 6 to 7% larger than all-electron PySCF's, by up to 0.6 eV, and some metals' were off by as large a share or more. A small shift whose initial- and final-state parts nearly cancel can be off by a larger one. A member with unlike atoms of an element gives the sort that its note names. Unless the quantity names an element, that atom can be of another element from one member to the next, as the one that binds comes first. Outside metals each face has its own zero, its vacuum level, so a change of binding energy between faces includes that of their potentials, and spectra wouldn't show it as it stands. Members can differ in their site and coverage, and their own records have the known errors."], "members": [{"member": "bare α-Al₂O₃(0001)", "note": "1s of C in pyridine, bonded to H, N and C; its own record has a doubt. Its energy was slow to settle, probably as electrons drifted into a level that the hole pulls down, so every functional's value may include some or all of that transfer. Its values, but for PBEsol's, are from a second start, which stops sooner, with less transfer of electrons, and where a transfer is real the first may be the better.", "HSE06": 292.05}, {"member": "bare α-Al₂O₃(1-102)", "note": "1s of C in pyridine, bonded to H, N and C; its own record has a doubt. Its energy was slow to settle, probably as electrons drifted into a level that the hole pulls down, so every functional's value may include some or all of that transfer.", "HSE06": 291.7, "PBEsol": 291.59}, {"member": "bare amorphous Al₂O₃", "note": "1s of C in pyridine, bonded to H, N and C", "r²SCAN": 292.73, "HSE06": 292.84, "PBEsol": 292.68}]}, {"quantity": "shift from free pyridine's C bonded to H, N and C, in eV", "methods_and_checks": ["Plane-wave PAW DFT in VASP 6.6.1, as the difference of total energies with and without a core hole, corrected on a surface for the hole's periodic images. Each functional takes the same structure, which r²SCAN+rVV10 in our DFT code relaxed, mostly from a learned potential's proposal. Each element's binding energies are tied to one measured line, so the functionals' agreement on their size shows little, and it's their changes between members that test them. The runs have a frozen core, and on our test molecules r²SCAN's 2p shifts of Al, Si, P and S were on average 6 to 7% larger than all-electron PySCF's, by up to 0.6 eV, and some metals' were off by as large a share or more. A small shift whose initial- and final-state parts nearly cancel can be off by a larger one. A member with unlike atoms of an element gives the sort that its note names. Unless the quantity names an element, that atom can be of another element from one member to the next, as the one that binds comes first. Outside metals each face has its own zero, its vacuum level, so a change of binding energy between faces includes that of their potentials, and spectra wouldn't show it as it stands. Members can differ in their site and coverage, and their own records have the known errors."], "members": [{"member": "bare α-Al₂O₃(0001)", "note": "1s of C in pyridine, bonded to H, N and C; counted from free pyridine's C bonded to H, N and C; its own record has a doubt. Its energy was slow to settle, probably as electrons drifted into a level that the hole pulls down, so every functional's value may include some or all of that transfer. Its values, but for PBEsol's, are from a second start, which stops sooner, with less transfer of electrons, and where a transfer is real the first may be the better."}, {"member": "bare α-Al₂O₃(1-102)", "note": "1s of C in pyridine, bonded to H, N and C; counted from free pyridine's C bonded to H, N and C; its own record has a doubt. Its energy was slow to settle, probably as electrons drifted into a level that the hole pulls down, so every functional's value may include some or all of that transfer.", "HSE06": 0.31, "PBEsol": 0.2}, {"member": "bare amorphous Al₂O₃", "note": "1s of C in pyridine, bonded to H, N and C; counted from free pyridine's C bonded to H, N and C", "r²SCAN": 1.39, "HSE06": 1.44, "PBEsol": 1.29}]}, {"quantity": "shift from free pyridine's C bonded to H and 2 C, in eV", "methods_and_checks": ["Plane-wave PAW DFT in VASP 6.6.1, as the difference of total energies with and without a core hole, corrected on a surface for the hole's periodic images. Each functional takes the same structure, which r²SCAN+rVV10 in our DFT code relaxed, mostly from a learned potential's proposal. Each element's binding energies are tied to one measured line, so the functionals' agreement on their size shows little, and it's their changes between members that test them. The runs have a frozen core, and on our test molecules r²SCAN's 2p shifts of Al, Si, P and S were on average 6 to 7% larger than all-electron PySCF's, by up to 0.6 eV, and some metals' were off by as large a share or more. A small shift whose initial- and final-state parts nearly cancel can be off by a larger one. A member with unlike atoms of an element gives the sort that its note names. Unless the quantity names an element, that atom can be of another element from one member to the next, as the one that binds comes first. Outside metals each face has its own zero, its vacuum level, so a change of binding energy between faces includes that of their potentials, and spectra wouldn't show it as it stands. Members can differ in their site and coverage, and their own records have the known errors."], "members": [{"member": "bare α-Al₂O₃(0001)", "note": "1s of C in pyridine, bonded to H and 2 C; counted from free pyridine's C bonded to H and 2 C (the one at 290.70 eV in r²SCAN, 1.39 and 1.39 Å from its heavy neighbours); its own record has a doubt. Its energy was slow to settle, probably as electrons drifted into a level that the hole pulls down, so every functional's value may include some or all of that transfer. Its values, but for PBEsol's, are from a second start, which stops sooner, with less transfer of electrons, and where a transfer is real the first may be the better. Of its like atoms that share a line, only the one with the hole gives the shift. They differ in the gas, so a step to another member can include a change of atom.", "HSE06": 0.7}, {"member": "bare α-Al₂O₃(1-102)", "note": "1s of C in pyridine, bonded to H and 2 C; counted from free pyridine's C bonded to H and 2 C (the one at 290.70 eV in r²SCAN, 1.39 and 1.39 Å from its heavy neighbours). Of its like atoms that share a line, only the one with the hole gives the shift. They differ in the gas, so a step to another member can include a change of atom.", "r²SCAN": 0.46, "PBEsol": 0.38}, {"member": "bare amorphous Al₂O₃", "note": "1s of C in pyridine, bonded to H and 2 C; the mean of 2 at 1.31 and 1 at 1.40 in r²SCAN; counted from free pyridine's C bonded to H and 2 C (the mean of 2 such atoms, at 290.70 eV in r²SCAN) and free pyridine's C bonded to H and 2 C (the one at 291.01 eV in r²SCAN, 1.39 and 1.39 Å from its heavy neighbours); its own record has a doubt. At least one line's energy was slow to settle, probably as electrons drifted into a level that the hole pulls down, so every functional's value may include some or all of that transfer. At least one line's values, but for PBEsol's, are from a second start, which stops sooner, with less transfer of electrons, and where a transfer is real the first may be the better.", "HSE06": 1.37, "PBEsol": 1.2}]}, {"quantity": "shift from the substrate's own line, of a surface atom that the species has changed, in eV", "methods_and_checks": ["Plane-wave PAW DFT in VASP 6.6.1, as the difference of total energies with and without a core hole, corrected on a surface for the hole's periodic images. Each functional takes the same structure, which r²SCAN+rVV10 in our DFT code relaxed, mostly from a learned potential's proposal. Each element's binding energies are tied to one measured line, so the functionals' agreement on their size shows little, and it's their changes between members that test them. The runs have a frozen core, and on our test molecules r²SCAN's 2p shifts of Al, Si, P and S were on average 6 to 7% larger than all-electron PySCF's, by up to 0.6 eV, and some metals' were off by as large a share or more. A small shift whose initial- and final-state parts nearly cancel can be off by a larger one. A member with unlike atoms of an element gives the sort that its note names. Unless the quantity names an element, that atom can be of another element from one member to the next, as the one that binds comes first. Outside metals each face has its own zero, its vacuum level, so a change of binding energy between faces includes that of their potentials, and spectra wouldn't show it as it stands. Members can differ in their site and coverage, and their own records have the known errors."], "members": [{"member": "bare α-Al₂O₃(0001)", "note": "2p3/2 of surface Al bonded to 3 O, and to N of the species", "r²SCAN": -0.53, "PBEsol": -0.39}, {"member": "bare α-Al₂O₃(1-102)", "note": "2p3/2 of surface Al bonded to 5 O, and to N of the species", "r²SCAN": -0.1, "HSE06": -0.06, "PBEsol": -0.09}, {"member": "bare amorphous Al₂O₃", "note": "2p3/2 of surface Al bonded to 4 O, and to N of the species", "r²SCAN": 0.37, "HSE06": 0.38, "PBEsol": 0.36}]}]}